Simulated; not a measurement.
{"formula": "LiBaAgAs2", "space_group": "I-4m2", "property": "orbital make-up of the electronic states", "method": {"name": "r²SCAN, with Löwdin's projections of the states", "program": "our DFT code", "known_error": "In our tests on 61 crystals, our DFT code and VASP agreed within 0.05 eV on a centre and 1 point on a share nine times in ten, but another choice of orbitals often changes a share by 10 to 60% of itself, and typically moves a centre by 0.1 eV, or by 0.3 for an early metal's d and 0.7 for a metal's p."}, "notes": ["Our DFT code projects the states on free atoms' orbitals, made orthogonal by Löwdin's method, and our own script averages over energy, so counts and shares are approximate.", "A shell's centre is the mean energy of the middle 80% of its filled states, over all its element's atoms, and its marks are the means around their 10% and 90% points. Its count includes its share of the bonds, so a formally empty shell has one too.", "Energies are from the Fermi level, and states are counted down to −12 eV, or −17 for Ba 5p, As 4s and As 4p. A shell may have gaps between its marks, so its centre is a mean and needn't be a level. Weight in a distant band can pull a mark far out, and the centre too.", "Densities of states are of both spins, and are converged to about 5%, except beside narrow peaks and in dips. Those at the Fermi level are averaged over about 0.1 eV, so beside a steep edge they take in its tail.", "The rest of the states lies in shells that aren't named, such as most elements' outer s, or in no orbital, as between the atoms. Most metals' empty p shells aren't projected on, so their neighbours' counts and shares take in part of that weight.", "The empty d shell of Ba is projected on for the shares, and not for the counts.", "The d shell of Ba is wide enough to take in part of the neighbours' states, so its weight at the Fermi level can be too high.", "These states are calculated without spin–orbit coupling, which would split Ba 5p."], "values": {"filled_shells": {"Ba 5p": {"electrons_per_atom": 6.0, "centre_eV": -14.1, "lower_mark_eV": -14.4, "upper_mark_eV": -13.2}, "Ag 4d": {"electrons_per_atom": 9.8, "centre_eV": -5.31, "lower_mark_eV": -5.7, "upper_mark_eV": -3.9}, "As 4s": {"electrons_per_atom": 1.7, "centre_eV": -11.15, "lower_mark_eV": -12.8, "upper_mark_eV": -7.6}, "As 4p": {"electrons_per_atom": 4.3, "centre_eV": -3.08, "lower_mark_eV": -6.1, "upper_mark_eV": -1.2}}, "states_at_the_fermi_level_per_eV_per_atom": 0.11, "mean_states_per_eV_per_atom_in_ranges_from_the_fermi_level": {"−1.5 to 0 eV": 0.22, "−0.3 to 0 eV": 0.077, "0 to 0.3 eV": 0.27, "0 to 1.5 eV": 0.28}, "shares_at_the_fermi_level_percent": {"As 4p": 56, "Ba 5d": 20, "As 4s": 7, "Ag 4d": 5, "the rest": 12}, "states_at_the_fermi_level_per_eV_per_atom_of_its_element": {"Ba 5d": 0.11, "Ag 4d": 0.029, "As 4s": 0.018, "As 4p": 0.15}}, "structure": {"cell": {"a": 4.577, "c": 10.862}, "sites": [["Li", "2a", 0, 0, 0], ["Ba", "2c", 0, 0.5, 0.25], ["Ag", "2b", 0, 0, 0.5], ["As", "4f", 0, 0.5, 0.6325]], "relaxed_in": "r²SCAN", "starting_structure": "a calculated one from the Open Quantum Materials Database"}, "ground_state": {"method": "r²SCAN", "program": "our DFT code", "energy_above_hull_meV_per_atom": 0, "magnetic_order": "none"}, "notes_on_the_results": {"notes": ["Within 1.5 eV of the Fermi level the density of states, per eV and atom and averaged over about 0.1 eV, is highest (0.55) at +0.35 eV. It stays above half of that from +0.18 to +0.72 eV. Within 1.5 eV of the Fermi level it is lowest (0.072) at −0.15 eV."]}, "run_times": {"this_property": ["Our DFT code, r²SCAN single point with density of states, 2 runs (5 atoms, 9×9×9 k-mesh, 16×16×16 k-mesh for the density of states): 33 to 36 s each on 4 vCPUs (AMD EPYC).", "Of these, the runs added for the analysis of the shells (methods run: r²SCAN) used 2.4 vCPU-minutes.", "Of these, the runs added for the analysis of the Fermi level (methods run: r²SCAN) used 2.2 vCPU-minutes.", "A calculation may also rest on runs that weren't added for it."]}}